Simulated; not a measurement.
{"formula": "CdInO(AsO4)", "space_group": "C2/c", "property": "orbital make-up of the electronic states", "method": {"name": "r²SCAN, with Löwdin's projections of the states", "program": "our DFT code", "known_error": "In our tests on 61 crystals, our DFT code and VASP agreed within 0.05 eV on a centre and 1 point on a share nine times in ten, but another choice of orbitals often changes a share by 10 to 60% of itself, and typically moves a centre by 0.1 eV, or by 0.3 for an early metal's d and 0.7 for a metal's p."}, "notes": ["Our DFT code projects the states on free atoms' orbitals, made orthogonal by Löwdin's method, and our own script averages over energy, so counts and shares are approximate.", "A shell's centre is the mean energy of the middle 80% of its filled states, over all its element's atoms, and its marks are the means around their 10% and 90% points. Its count includes its share of the bonds, so a formally empty shell has one too.", "What a shell has below the lowest energy that is counted, as in the 2s bands of N, O and F, is left out, so its count can be short.", "In our tests against measurement (in arXiv:1505.05245 and arXiv:2007.11150), r²SCAN put the d states of Zn and Cd 1.6 to 3.2 eV too high.", "Energies are from the valence-band top, and states are counted down to −12 eV, or −17 for Cd 4d, In 5s and As 4s. A shell may have gaps between its marks, so its centre is a mean and needn't be a level. Weight in a distant band can pull a mark far out, and the centre too.", "The shares of the highest filled and the lowest empty state are means over any states that are degenerate with them. Those within 0.3 eV can differ, since a flatter band nearby can outweigh that state.", "These states are calculated without spin–orbit coupling, which would split In 5p.", "The remaining notes are on the crystal's structure and ground state.", "The gap of an oxide of Zn, Cd, In or tetravalent Sn in r²SCAN is often half the real one."], "caution": "Some of these results are doubtful; see the notes after them.", "structure": {"cell": {"a": 7.068, "b": 8.965, "c": 7.358, "beta": 113.15}, "sites": [["Cd", "4e", 0, 0.3279, 0.25], ["In", "4a", 0, 0, 0], ["As", "4e", 0, 0.6674, 0.25], ["O", "4e", 0, 0.0943, 0.25], ["O", "8f", 0.1099, 0.2248, 0.6298], ["O", "8f", 0.1657, 0.4535, 0.914]], "relaxed_in": "r²SCAN", "starting_structure": "a calculated one from the Alexandria database"}, "values": {"filled_shells": {"Cd 4d": {"electrons_per_atom": 9.9, "centre_eV": -6.59, "lower_mark_eV": -6.8, "upper_mark_eV": -5.3}, "In 5s": {"electrons_per_atom": 0.5, "centre_eV": -4.99, "lower_mark_eV": -8.2, "upper_mark_eV": -2.1}, "In 5p": {"electrons_per_atom": 0.7, "centre_eV": -3.62, "lower_mark_eV": -7.1, "upper_mark_eV": -1.2}, "As 4s": {"electrons_per_atom": 0.5, "centre_eV": -8.72, "lower_mark_eV": -9.6, "upper_mark_eV": -7.5}, "As 4p": {"electrons_per_atom": 1.2, "centre_eV": -4.95, "lower_mark_eV": -6.4, "upper_mark_eV": -3.0}, "O 2p": {"electrons_per_atom": 5.0, "centre_eV": -2.53, "lower_mark_eV": -6.0, "upper_mark_eV": -0.5}}, "shares_within_0.3_eV_of_the_valence_band_top_percent": {"O 2p": 95, "Cd 4d": 1, "In 5p": 1, "the rest": 3}, "shares_within_0.3_eV_of_the_conduction_band_bottom_percent": {"In 5s": 19, "O 2p": 10, "As 4s": 10, "In 5p": 1, "Cd 4d": 1, "the rest": 60}, "shares_of_the_highest_filled_state_percent": {"O 2p": 97, "the rest": 3}, "shares_of_the_lowest_empty_state_percent": {"In 5s": 20, "As 4s": 10, "O 2p": 6, "Cd 4d": 1, "the rest": 63}}, "ground_state": {"method": "r²SCAN", "program": "our DFT code", "energy_above_hull_meV_per_atom": 18, "magnetic_order": "none"}, "notes_on_the_results": {"notes": ["The rest of the states lies in shells that aren't named, such as most elements' outer s, or in no orbital, as between the atoms. At the conduction-band bottom it is so large that the named shells are a poor description. Most metals' empty p shells aren't projected on, so their neighbours' counts and shares take in part of that weight."]}, "run_times": {"this_property": ["Our DFT code, r²SCAN single point with density of states (16 atoms, 100 k-points, 968-point k-mesh for the density of states): 67 s on 16 vCPUs (Intel Xeon)."]}}